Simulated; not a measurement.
{"formula": "Ca2MgMoO6", "space_group": "P2_1/c", "property": "Seebeck coefficient against doping and temperature", "of": {"carriers": "electrons"}, "method": {"name": "Boltzmann equation at a constant relaxation time, on HSE06's bands with spin–orbit coupling, as our own script fitted them to its levels and r²SCAN's", "program": "The DFT code and BoltzTraP2 26.3.1", "known_error": "In our only tests with gaps over 1 eV in r²SCAN, on three oxides and TiCoSb, whose gaps reach 2.2 eV, it fell short of all 14 measured coefficients, typically by a third."}, "notes": ["BoltzTraP2 interpolated the bands from 148 k-points that symmetry leaves distinct, and misses further points near the edges by about 5 meV.", "Each mass is that of one parabolic band with as many electrons and the same conductivity or Seebeck coefficient.", "The values without an axis are for grains of all orientations side by side. In so low a symmetry the axes are the conductivity's principal ones, which are found anew at each doping and temperature.", "While one sign of carrier conducts, the coefficient depends on how the relaxation time changes with energy, and not on its length. The second set of values has scattering in proportion to the density of states, which in doped crystals missed measurements by more, nearly always falling short, and sometimes had the wrong sign.", "Doping only moves the Fermi level in the static crystal's bands, which is crude at 10²¹ per cm³. Phonon drag and polarons are left out, and whether the crystal can be so doped or so heated isn't calculated.", "The remaining notes are on the crystal's structure and ground state.", "The gap in r²SCAN is typically 20 to 30% too narrow, by our tests."], "caution": "Some of these results are doubtful; see the notes after them.", "structure": {"cell": {"a": 5.39, "b": 5.551, "c": 9.378, "beta": 124.97}, "sites": [["Ca", "4e", 0.236, 0.0523, 0.7479], ["Mg", "2a", 0, 0, 0], ["Mo", "2d", 0.5, 0, 0.5], ["O", "4e", 0.1698, 0.195, 0.4563], ["O", "4e", 0.2592, 0.716, 0.4511], ["O", "4e", 0.348, 0.0272, 0.2595]], "relaxed_in": "r²SCAN", "starting_structure": "a calculated one from the Alexandria database"}, "values": {"net_doping_per_cm3": [1e+18, 1e+19, 1e+20, 1e+21], "seebeck_coefficient_microvolt_per_K": {"300 K": [-592, -396, -224, -113], "600 K": [-741, -543, -350, -176], "900 K": [-799, -600, -403, -212]}, "seebeck_coefficient_with_scattering_by_density_of_states_microvolt_per_K": {"300 K": [-486, -290, -110, -24], "600 K": [-616, -418, -226, -72], "900 K": [-695, -497, -301, -122]}, "seebeck_coefficient_by_axis_microvolt_per_K": {"best conducting": {"300 K": [-580, -384, -210, -127], "600 K": [-735, -538, -345, -178], "900 K": [-801, -603, -406, -218]}, "second": {"300 K": [-582, -387, -214, -107], "600 K": [-759, -561, -366, -183], "900 K": [-804, -606, -408, -213]}, "third": {"300 K": [-623, -428, -256, -101], "600 K": [-729, -531, -336, -163], "900 K": [-788, -590, -392, -203]}}, "conductivity_over_relaxation_time_1e18_per_ohm_m_s": {"300 K": [0.016, 0.16, 1.5, 12], "600 K": [0.011, 0.11, 1.1, 9.5], "900 K": [0.0081, 0.081, 0.8, 7.2]}, "conductivity_over_relaxation_time_by_axis_1e18_per_ohm_m_s": {"best conducting": {"300 K": [0.02, 0.2, 1.8, 13], "600 K": [0.013, 0.13, 1.2, 10], "900 K": [0.0092, 0.092, 0.91, 8.2]}, "second": {"300 K": [0.016, 0.16, 1.5, 13], "600 K": [0.011, 0.11, 1.1, 10], "900 K": [0.0086, 0.086, 0.85, 7.8]}, "third": {"300 K": [0.012, 0.12, 1.2, 10], "600 K": [0.0098, 0.097, 0.95, 7.7], "900 K": [0.0066, 0.066, 0.65, 5.7]}}, "fermi_level_above_the_conduction_band_bottom_eV": {"300 K": [-0.1, -0.04, 0.02, 0.12], "600 K": [-0.3, -0.18, -0.06, 0.08], "900 K": [-0.52, -0.35, -0.17, 0.03]}, "conductivity_mass_in_electron_masses": {"300 K": [1.7, 1.8, 1.9, 2.4], "600 K": [2.5, 2.5, 2.6, 3.0], "900 K": [3.5, 3.5, 3.5, 3.9]}, "seebeck_mass_in_electron_masses": {"300 K": [2.1, 2.2, 2.5, 4.2], "600 K": [3.4, 3.4, 3.5, 3.9], "900 K": [3.5, 3.5, 3.6, 3.6]}, "highest_power_factor_over_relaxation_time_1e10_W_per_m_K2_s": {"300 K": 15, "600 K": 29, "900 K": 33}, "doping_at_that_power_factor_per_cm3": {"300 K": 1e+21, "600 K": 1e+21, "900 K": 1e+21}, "seebeck_coefficient_at_that_power_factor_microvolt_per_K": {"300 K": -113, "600 K": -176, "900 K": -212}, "gap_of_these_bands_eV": 3.92}, "ground_state": {"method": "r²SCAN", "program": "dft", "energy_above_hull_meV_per_atom": 0, "magnetic_order": "none"}, "notes_on_the_results": {"notes": ["The bands are r²SCAN's, corrected by a fit to HSE06's own levels at 38 k-points. Near the edges the fit misses a point that is left out of it by about 5 meV, on average.", "The bands have a gap of 3.92 eV, against a gap of 2.94 eV in r²SCAN with spin–orbit coupling.", "Within 0.3 eV of their bottom, the conduction bands have minima at Γ (one valley), at the zone-boundary point k = (0.5, 0.5, −0.5) (one valley, 0.07 eV higher), at the zone-boundary point k = (0.5, 0.5, −0.5) (one valley, 0.09 eV higher), at Γ (one valley, 0.18 eV higher) and further off at other points. Here k is in the reciprocal axes of the conventional cell. Valleys with a barrier of under 15 meV between them count as one.", "The highest power factor is sought among the dopings of 10¹⁷ to 10²¹ per cm³ that give the coefficient the carriers' own sign, and leave the Fermi level within 0.5 eV of the gap. At 300, 600 and 900 K it is still rising at one of those limits."]}, "run_times": {"this_property": ["r²SCAN+SOC single point with band energies, 6 runs (20 atoms, 36 k-points): from 7 s (bands at 5 k-points) to 35 s (bands at 57 k-points) on 16 vCPUs, summing to 2.2 min.", "Gaussian-process model of a hybrid's correction to the bands, 3 runs: 2 s each on 4 vCPUs (Intel Xeon), summing to 6 s.", "HSE06+SOC single point with band energies, 3 runs (20 atoms, 18 k-points, light settings): from 1.8 min to 2.2 min (both of those: bands at 9 k-points) on 16 vCPUs, summing to 5.8 min.", "BoltzTraP2, band interpolation and Boltzmann transport (20 atoms, 20 bands, 148 irreducible k-points): 7 s on 4 vCPUs (Intel Xeon).", "BoltzTraP2, band interpolation and search for valleys (20 atoms, 20 bands, 148 irreducible k-points): 3 s on 4 vCPUs (Intel Xeon).", "Together these used 2.1 vCPU-hours."]}}